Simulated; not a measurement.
{"formula": "CsZnPO4", "space_group": "Pna2_1", "property": "band gap", "method": {"name": "HSE06, without phonons or spin–orbit coupling, but for the values that name the coupling", "program": "dft"}, "structure": {"cell": {"a": 9.387, "b": 9.269, "c": 5.406}, "sites": [["Cs", "4a", 0.0033, 0.2061, 0], ["Zn", "4a", 0.174, 0.5852, 0.0056], ["P", "4a", 0.1923, 0.4134, 0.5068], ["O", "4a", 0.0306, 0.3928, 0.5098], ["O", "4a", 0.2361, 0.7757, 0.105], ["O", "4a", 0.2362, 0.5411, 0.6743], ["O", "4a", 0.2449, 0.4447, 0.2411]], "relaxed_in": "r²SCAN", "starting_structure": "a calculated one from the Materials Project"}, "values": {"band_gap_eV": 5.97, "gap_type": "direct", "valence_top_at": "Γ", "conduction_bottom_at": "Γ", "least_direct_gap_eV": 5.97, "band_gap_with_spin_orbit_eV": 5.97}, "ground_state": {"method": "r²SCAN", "program": "dft", "energy_above_hull_meV_per_atom": 0, "band_gap_eV": 4.77, "magnetic_order": "none"}, "notes_on_the_results": {"notes": ["Spin–orbit coupling doesn't change the gap in r²SCAN on this structure, and so is taken not to change HSE06's."], "on_the_method": {"known_error": "In our tests on crystals other than halides to which it gave 4 to 6 eV, HSE06 missed 14 measured band gaps by 0.4 eV on average, nearly always too narrow, and 28 edges of absorption by as much, either way."}}, "run_times": {"this_property": ["HSE06 single point with band energies (28 atoms, 12 k-points, bands at 4 k-points): 40 s on 16 vCPUs (AMD EPYC).", "r²SCAN+SOC single point with band energies (28 atoms, 24 k-points, with a search for the band edges over many further k-points): 3.8 min on 16 vCPUs (AMD EPYC).", "Together these used 72 vCPU-minutes.", "Of these, the runs added for a study of the band edges with spin–orbit coupling (methods run: r²SCAN+SOC) used 61 vCPU-minutes.", "A calculation may also rest on runs that weren't added for it."]}}